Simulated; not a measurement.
{"formula": "Ac3Si2S8I", "space_group": "C2/c", "property": "point defect", "of": {"defect": "S on I's site"}, "method": {"name": "HSE06 supercell at one k-point, with the atoms held where r²SCAN+rVV10 left them after a search in PBEsol, and corrected for its size", "program": "VASP 6.6.1, with our DFT code for the band gap and the permittivities, and pydefect 0.10.1 for the correction", "known_error": "This sort of defect wasn't checked systematically, but donors' levels deeper than 0.1 eV were 0.3 eV from measured ones on average, and anion vacancies' 0.5 eV."}, "notes": ["Charges from +3 to −1 were calculated, in a supercell of 84 atoms whose images lie 11.1 Å apart. There, at one mean-value k-point, away from Γ, VASP relaxed 16 defect structures with PBEsol, and then, with r²SCAN+rVV10, the best at each charge that the defect held. A relaxation stops, often at its first step in the second functional, once it is predicted to gain under 4 meV more in the first or 8 meV in the second, and that gain is counted. One that runs out of steps may have up to 50 meV left. The size correction (after Kumagai and Oba) uses a static permittivity of 10.8 to 12.1 by axis.", "Only the nearest neighbours are listed, so longer bonds may be left out.", "The remaining notes are on the crystal's structure and ground state.", "The gap in r²SCAN+rVV10 is typically 20 to 30% too narrow, by our tests."], "caution": "Some of these results are doubtful; see the notes after them.", "structure": {"cell": {"a": 16.533, "b": 8.113, "c": 11.149, "beta": 98.15}, "sites": [["Ac", "4e", 0, 0.0891, 0.25], ["Ac", "8f", 0.1953, 0.3831, 0.6782], ["Si", "8f", 0.1599, 0.0374, 0.0304], ["S", "8f", 0.0702, 0.1467, 0.5416], ["S", "8f", 0.1457, 0.2379, 0.1461], ["S", "8f", 0.1515, 0.1042, 0.8459], ["S", "8f", 0.2223, 0.4313, 0.4146], ["I", "4e", 0, 0.5155, 0.25]], "relaxed_in": "r²SCAN+rVV10", "starting_structure": "a guess, made by putting other elements into another crystal's structure, and relaxing or resizing it with learned potentials"}, "values": {"host_band_gap_eV": 4.01, "stable_charges": [1, -1], "transition_levels": [{"charges": "+1/-1", "above_valence_band_eV": 1.58, "below_conduction_band_eV": 2.43}]}, "ground_state": {"method": "r²SCAN+rVV10", "program": "our DFT code", "energy_above_hull_meV_per_atom": 0, "magnetic_order": "none"}, "notes_on_the_results": {"notes": ["VASP then ran HSE06 on five of the defect's structures and on the perfect cell, with the atoms held. Those are the states that were stable in r²SCAN or might become so, and the hybrid hasn't tested any other charge. The valence-band top is the perfect cell's highest level, moved by r²SCAN's step from its k-point to the true top, and the gap of 4.0 eV is HSE06's by our DFT code. These values leave out spin–orbit coupling, which narrows the ground state's gap by 0.08 eV.", "As the Fermi level rises through the gap, the defect's charge goes from +1 to −1. (+1/−1) lies 1.58 eV above the valence-band top and 2.43 eV below the conduction-band bottom. It takes more than one electron at once (negative U), and there the charge 0 lies 0.38 eV higher.", "Counting from the valence-band top, the study from r²SCAN+rVV10's energies, in the same gap, has (+1/−1) at 1.43 eV.", "At a charge of −1, it has 3 Ac at 2.95 to 3.13 Å and 8 S at 3.61 to 4.14 Å, where I had 3 Ac at 3.46 to 3.53 Å and 8 S at 3.61 to 4.02 Å. At a charge of +1, it has 3 S at 2.08 to 3.97 Å and 2 Ac at 3.02 to 3.11 Å, where I had 3 Ac at 3.46 to 3.53 Å and 8 S at 3.61 to 4.02 Å (of which 1 Ac is now 5.20 Å away and 5 S are now 4.24 to 5.55 Å away), and lies 1.8 Å off the site.", "At a charge of +2, HSE06 leaves a force of 0.9 eV/Å, net of any in the perfect cell, on an atom of a localised state that misses being stable by 0.22 eV, so that state might gain up to some tenths of an eV by relaxing.", "HSE06 often makes so wide a gap too narrow, by a few tenths of an eV or, in the widest, by over 2 eV, so levels may lie further from one edge or both than is given, and one just inside the true gap may be missed."]}, "run_times": {"this_property": ["Our DFT code, r²SCAN single point (28 atoms, 18 k-points): 1.7 min on 4 vCPUs (Intel Xeon).", "Our DFT code, r²SCAN single point (28 atoms, 64 k-points): 20 s on 16 vCPUs (AMD EPYC).", "Our DFT code, r²SCAN single point with band energies, 4 runs (28 atoms): from 19 s (18 k-points, bands at 24 k-points) to 1.9 min (18 k-points, bands at 50 k-points) on 16 vCPUs, summing to 3.4 min.", "Our DFT code, HSE06 single point with band energies (28 atoms, 9 k-points, bands at 1 k-point): 5.7 min on 32 vCPUs (Intel Xeon).", "Our DFT code, r²SCAN DFPT Γ-point phonons, permittivity and Born charges with their ground state (28 atoms, 18 k-points, 144-point k-mesh for the field's response in a reduced basis): 85 min on 16 vCPUs (Intel Xeon).", "pydefect, finite-size charge corrections, 21 runs: 1 to 5 s each on 4 vCPUs, summing to 54 s.", "Its runs, timed or not, include those on the perfect crystal, and the semilocal search for the defect's structures."]}}